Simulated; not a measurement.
{"material": "amorphous Zr₅₇Ta₂₇Al₁₆ oxide", "nominal_atomic_percent": {"Al": 5.24, "O": 67.27, "Ta": 8.84, "Zr": 18.66}, "how_its_cells_were_made": "The learned potential PET-MAD-S 1.6 cooled 6 melts of about 100 atoms (starting temperature 4000 to 4300 K) at 89 to 96 K/ps, with its pressure corrected to DFT's, to 45% of their starting temperature, and then to 300 K in a few ps. VASP, in r²SCAN+rVV10 without spin, then relaxed each glass's atoms and volume at 0 K. Springs kept the hot anions from pairing. So fast a quench leaves more disorder than a real glass has, and the composition may really crystallise or unmix.", "cells": 6, "density": {"method": "The volume that VASP's r²SCAN+rVV10 gave after the learned potential's quench.", "known_error": "It was 4% from the measured density (root mean square) in 45 oxide glasses and dense films.", "g_per_cm3": 6.02}, "thermal_conductivity": {"method": "Calculated by the harmonic theory of Allen and Feldman, in r²SCAN+rVV10 without spin, by our plane-wave PAW DFT code. That relaxed each cell's atoms again at its volume, to 0.003 eV/Å, and found its force constants by perturbation theory, at 500 eV and Γ. They were interpolated to 4×4×4 wavevectors, with the long-ranged forces of the Born charges. A mode's diffusivity sums its couplings to the others by the heat flux, and we gave that sum's delta function a Gaussian's standard deviation of 1.1 to 1.2 meV, which is four spacings of the lower half of the modes. The modes have Bose–Einstein statistics, and the structure is frozen at every temperature. Anharmonicity, the long free paths of sound waves, any electrons' heat and a film's interfaces are left out.", "known_error": "It usually reads low, and it failed its check on films. For about 55 bulk oxide glasses at room temperature, it gave a median 0.8 of the measured value, and 0.65 to 1.1 for eight in ten. About a quarter of those were measured as diffusivities, which we multiplied by our own heat capacities. For 19 oxide and nitride films the median was 0.8 too, but that range was 0.5 to 1.6, and it predicted the changes between one laboratory's films no better than assuming none. In–Zn and In–Ga–Zn oxides read 0.45 to 0.75, and no oxide of Hf or Zr could be checked. Other temperatures are nearly unchecked, and the cold values can be much lower still, as Si₃N₄'s was at 100 K.", "numerical_tests": "In tests on three to fourteen oxide cells each, other k-points, a higher cutoff or HSE06 moved the value at 300 K by under 2%. Twice the atoms moved Al₂O₃'s by 2%, and SiO₂'s by −1 ± 8%. VASP's force constants, with our own sum, agreed within 3% in two cells.", "cautions": ["Some of these results are doubtful; see the notes after them."], "at_300_k_w_per_m_k": 0.926, "its_standard_error_over_the_cells": 0.03, "by_cell_at_300_k_w_per_m_k": {"1": 0.876, "2": 0.972, "3": 1.03, "4": 0.815, "5": 0.955, "6": 0.908}, "thermal_diffusivity_at_300_k_mm2_per_s": 0.378, "by_temperature_w_per_m_k": {"100 K": 0.436, "150 K": 0.62, "200 K": 0.756, "250 K": 0.855, "300 K": 0.926, "400 K": 1.02, "500 K": 1.07, "600 K": 1.1}, "notes_on_the_results": {"cautions": ["In cell 2, some interpolated modes away from Γ are imaginary, and are left out.", "In cell 2, halving or doubling the Gaussian changes the value at 100 K by 19%."]}}, "minimum_thermal_conductivity": {"method": "Cahill and Pohl's formula, for comparison, with the speeds of sound from Voigt's averages of VASP's r²SCAN+rVV10 elastic constants. For those a learned potential proposed how the ions follow a strain.", "known_error": "For about 75 oxides and nitrides, the value at 300 K was a median 1.0 times the measured one, and 0.7 to 1.6 for eight in ten. Such cells' Young's moduli average about a fifth under the measured ones, so the speeds are probably a tenth low.", "longitudinal_and_transverse_speeds_km_per_s": [5.44, 2.84], "at_300_k_w_per_m_k": 1.0, "at_high_temperature_w_per_m_k": 1.2}, "thermodynamics": {"method": "Our harmonic sums over the same r²SCAN+rVV10 modes of our DFT code, at constant volume.", "known_error": "They weren't checked against measurements. They leave out anharmonicity, expansion, the glass transition and the configurational entropy.", "heat_capacity_j_per_g_k": {"100 K": 0.156, "150 K": 0.244, "200 K": 0.314, "250 K": 0.367, "300 K": 0.406, "400 K": 0.457, "500 K": 0.486, "600 K": 0.504}, "vibrational_entropy_at_300_k_j_per_k_and_mole_of_atoms": 18.4, "zero_point_energy_mev_per_atom": 72.4}, "vibrations": {"method": "Our sums over the same harmonic r²SCAN+rVV10 modes and Allen–Feldman diffusivities of our DFT code, with the cells pooled. A participation ratio is 1 where all atoms share a mode's energy equally.", "known_error": "They weren't checked against measurements. In four cells of various glasses, VASP's wavenumbers agreed within about 5 cm⁻¹ (root mean square). So small a cell describes the lowest band poorly, and overstates a localised mode's participation ratio.", "columns": ["per cent of the modes", "their mean diffusivity in mm²/s", "per cent of the conductivity at 300 K", "their mean participation ratio at Γ", "per cent of the infrared intensity at Γ, by the Born charges of every cell"], "by_wavenumber_per_cm": {"0 to 50": [1.3, 1.1, 5.0, 0.18, 0.1], "50 to 100": [5.7, 0.59, 11.9, 0.24, 0.7], "100 to 150": [8.2, 0.462, 13.2, 0.3, 1.6], "150 to 200": [8.4, 0.42, 12.0, 0.37, 3.2], "200 to 250": [8.9, 0.375, 10.8, 0.41, 5.9], "250 to 300": [8.4, 0.352, 9.3, 0.43, 10.6], "300 to 350": [7.8, 0.329, 7.6, 0.42, 10.5], "350 to 400": [7.3, 0.323, 6.6, 0.41, 10.3], "400 to 450": [7.2, 0.308, 5.7, 0.38, 9.8], "450 to 500": [6.6, 0.282, 4.5, 0.34, 8.3], "500 to 550": [5.6, 0.264, 3.2, 0.31, 9.9], "550 to 600": [5.1, 0.276, 2.8, 0.29, 8.5], "600 to 650": [4.5, 0.27, 2.2, 0.27, 6.8], "650 to 700": [3.5, 0.285, 1.6, 0.25, 4.3], "700 to 750": [3.1, 0.316, 1.4, 0.25, 2.7], "750 to 800": [2.9, 0.318, 1.2, 0.23, 2.6], "800 to 850": [2.4, 0.232, 0.6, 0.16, 1.8], "850 to 900": [1.8, 0.179, 0.3, 0.11, 1.7], "900 to 950": [0.8, 0.098, 0.1, 0.06, 0.6], "950 to 1000": [0.2, 0.061, 0.0, 0.04, 0.3]}}, "dielectric_response": {"method": "Perturbation theory in r²SCAN+rVV10 by our DFT code, on a shifted 2×2×2 mesh, with the ions' part from the harmonic modes at Γ. One soft mode can dominate that part in a cell, so these are medians over every cell.", "known_error": "These weren't themselves checked against measurements. In 356 oxide cells both constants were a median 2% above those of a method in VASP, whose static constant erred by about 25% against measured oxides. That one was 1.6 to 1.8 times too high for five of nine films with much La or Zr, and only 0.4 to 0.6 of the four highest measured constants, those of Nb₂O₅, SrTa₂O₆, LaLuO₃ and a bismuth borate.", "electronic_dielectric_constant": 4.45, "static_dielectric_constant": 20.7, "mean_born_charges_e": {"Al": 3.14, "O": -2.48, "Ta": 5.97, "Zr": 5.22}}, "run_times": ["r²SCAN+rVV10 relaxation, perturbation theory with a field and Allen–Feldman sums in our DFT code, 6 runs (98 to 101 atoms): 485 to 612 s each on 16 vCPUs (AMD EPYC)."]}